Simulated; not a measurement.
{"formula": "K3DySi2O7", "space_group": "P6_3/mcm", "property": "lattice thermal conductivity", "of": {"temperature_K": 300}, "method": {"name": "the phonons' Boltzmann equation with three-phonon, four-phonon and isotope scattering, and wave-like tunnelling between branches, on forces from r²SCAN", "program": "Our DFT code, phono3py 4.13 and FourPhonon 1.3, with our own scripts for the force constants", "known_error": "In our test of r²SCAN near 300 K on 7 crystals with such strongly damped phonons, it was typically a factor of 1.4 from the measured value, and mostly too low."}, "notes": ["The conductivity is a mean over directions, for the perfect lattice as it is at 0 K, whether or not that survives to this temperature.", "The force constants were fitted to the forces in 20 randomly displaced supercells, with Born charges found by perturbation theory in our DFT code with r²SCAN.", "The strongest bonds set the cubic forces' share, which says little of a loosely held atom.", "The carriers' medians are weighted by the heat that each mode carries, and that of the free path needn't be the product of the other two. These medians follow whichever modes still carry the heat, so more scattering can raise them.", "Branches are counted from the lowest at each wavevector.", "The phonons' mesh has 75 wavevectors, and a listed mode's share of the heat is that of all its equivalent wavevectors together. The modes nearest Γ also stand for the longer waves that the mesh misses, so their shares, and those of the lowest frequencies, depend on the mesh. The four-phonon rates are sampled at random, so the lifetime and share of a mode that is scattered mostly that way can be far off.", "Tunnelling between branches is in the conductivity, and is left out of the shares of the heat and of the medians.", "The 4f levels of Dy, which scatter phonons and hold heat in a real crystal, are left out.", "An element's sites are numbered in the order in which the structure lists them.", "Wavevectors q are in the reciprocal axes of the conventional cell.", "Our tests of these vibrations against measurement had no crystal with a partly filled 4f shell in the core.", "The remaining notes are on the crystal's structure and ground state.", "Dy is calculated as trivalent, with its 4f electrons held in the core, so their moment and levels are left out. Its PAW file is pslibrary's, regenerated with an added f projector that was set by agreement with VASP.", "The gap in r²SCAN is usually too narrow, but the 4f levels that are left out, above all Pr's and Tb's, can really lie inside a wide gap, and make the real one narrower still."], "caution": "Some of these results are doubtful; see the notes after them.", "structure": {"cell": {"a": 9.857, "c": 14.352}, "sites": [["K", "2b", 0, 0, 0], ["K", "4c", "1/3", "2/3", 0.25], ["K", "12k", 0.3319, 0, 0.0904], ["Dy", "2a", 0, 0, 0.25], ["Dy", "4d", "1/3", "2/3", 0], ["Si", "12k", 0.3416, 0, 0.6429], ["O", "6g", 0.5923, 0, 0.25], ["O", "12k", 0.1773, 0, 0.6476], ["O", "24l", 0.1554, 0.4773, 0.5918]], "relaxed_in": "r²SCAN", "starting_structure": "a measured one from the Crystallography Open Database"}, "values": {"conductivity_W_per_m_K": 1.2, "conductivity_by_axis_W_per_m_K": {"a": 1.1, "b": 1.1, "c": 1.3}, "isotopically_pure_conductivity_W_per_m_K": 1.2, "conductivity_in_100_nm_grains_W_per_m_K": 1.1, "conductivity_by_axis_within_one_100_nm_grain_W_per_m_K": {"a": 1.1, "b": 1.1, "c": 1.2}, "frequency_below_which_heat_is_carried_in_100_nm_grains_cm-1": {"50%": 55, "90%": 325}, "percent_of_heat_by_the_lowest_three_branches_in_100_nm_grains": 49, "lattice_thermal_diffusivity_mm2_per_s": 0.6, "isochoric_heat_capacity_MJ_per_m3_K": 2.0, "heat_carriers": {"median_free_path_nm": 9.9, "median_speed_km_per_s": 3.1, "median_lifetime_ps": 2.7, "percent_of_heat_capacity_that_carries_half_the_heat": 0.41}, "frequency_below_which_heat_is_carried_cm-1": {"50%": 51, "90%": 300}, "percent_of_heat_by_frequency_cm-1": {"0 to 50": 41, "50 to 100": 32, "100 to 150": 8, "150 to 200": 4, "200 to 250": 2, "250 to 300": 3, "300 to 350": 2, "350 to 400": 1, "400 to 450": 2, "450 to 500": 2, "over 500": 3}, "percent_of_heat_by_branch": {"1": 27, "2": 19, "3": 9, "4": 2, "5": 4, "6": 1, "7 to 234": 40}, "modes_that_carry_the_most_heat": [{"branch": 1, "at": "q = (1/5, 0, 1/3)", "equivalent_wavevectors": 12, "frequency_cm-1": 39, "speed_km_per_s": 3.3, "lifetime_ps": 6.4, "percent_of_heat": 10.5}, {"branch": 1, "at": "q = (1/5, 0, 0)", "equivalent_wavevectors": 6, "frequency_cm-1": 28, "speed_km_per_s": 3.5, "lifetime_ps": 9.6, "percent_of_heat": 9.2}, {"branch": 3, "at": "q = (1/5, 0, 0)", "equivalent_wavevectors": 6, "frequency_cm-1": 51, "speed_km_per_s": 5.9, "lifetime_ps": 2.9, "percent_of_heat": 8.2}, {"branch": 2, "at": "q = (1/5, 0, 1/3)", "equivalent_wavevectors": 12, "frequency_cm-1": 40, "speed_km_per_s": 3.2, "lifetime_ps": 3.7, "percent_of_heat": 5.5}, {"branch": 2, "at": "q = (1/5, 0, 0)", "equivalent_wavevectors": 6, "frequency_cm-1": 29, "speed_km_per_s": 3.6, "lifetime_ps": 4.3, "percent_of_heat": 4.5}, {"branch": 7, "at": "q = (1/5, 0, 1/3)", "equivalent_wavevectors": 12, "frequency_cm-1": 67, "speed_km_per_s": 4.1, "lifetime_ps": 1.9, "percent_of_heat": 4.5}, {"branch": 1, "at": "q = (0, 0, 1/3)", "equivalent_wavevectors": 2, "frequency_cm-1": 27, "speed_km_per_s": 3.3, "lifetime_ps": 11, "percent_of_heat": 3.7}, {"branch": 2, "at": "q = (0, 0, 1/3)", "equivalent_wavevectors": 2, "frequency_cm-1": 27, "speed_km_per_s": 3.3, "lifetime_ps": 11, "percent_of_heat": 3.7}], "heat_capacity_weighted_anharmonic_linewidth_percent_of_frequency": 4.3, "cubic_forces_at_classical_thermal_displacements_percent_of_harmonic": 15, "four_phonon_percent_of_heat_carrying_phonons_scattering": 23, "tunnelling_percent_of_conductivity": 50}, "ground_state": {"method": "r²SCAN", "program": "our DFT code", "energy_above_hull_meV_per_atom": 0, "magnetic_order_without_4f_moments": "none"}, "notes_on_the_results": {"notes": ["The conductivity would be 25% higher without four-phonon scattering, and unchanged in the relaxation-time approximation.", "Our own correction for the longest sound waves, which phono3py's mesh samples poorly, gives 10% of the conductivity.", "The grains' walls are taken to scatter every phonon. The conductivity in grains includes 0.60 W/(m K) of tunnelling, which was calculated again with the walls' scattering added to the modes' widths. The values by axis within one grain include tunnelling.", "Tunnelling isn't calculated again for the mean values without four-phonon scattering and with one isotope of each element, but is held at 0.60 W/(m K).", "By the fitted force constants, the lowest optical mode at Γ is 54 cm⁻¹, with 59% of its kinetic energy on O (30% on O3 and 27% on O1) and 35% on Dy (35% on Dy2); and the lowest mode of the waves that double the cell, at A, is 39 cm⁻¹, moving the atoms mostly perpendicular to c, with 35% of its kinetic energy on Dy (23% on Dy2 and 11% on Dy1), 29% on K (19% on K3), 26% on O (16% on O3) and 11% on Si. Under 40 cm⁻¹ the fit can be off by tens of cm⁻¹, and can hide a weak instability. A mode can be low because its atoms are heavy, so these shares needn't show which atom is held most loosely.", "At 300 K its phonons are strongly damped. Heat then also shifts their frequencies, which is left out, and can change the value by a third or more.", "A separate calculation of its harmonic spectrum, by frozen waves, found no imaginary mode at its own wavevectors.", "The remaining notes are on the crystal's structure and ground state.", "Learned potentials relaxed some other structures of this formula and put them higher, and DFT didn't calculate them, so one may still be lower."]}, "run_times": {"this_property": ["Drawing of randomly displaced supercells: 6 s on 4 vCPUs (Intel Xeon).", "Our DFT code, r²SCAN single point, 22 runs: from 20 s (234 atoms, 1 k-point) to 3.0 min (390 atoms, 2 k-points) on 16 vCPUs, summing to 34 min.", "Our DFT code, r²SCAN DFPT permittivity and Born charges with their ground state (78 atoms, 18 k-points): 13 min on 16 vCPUs (Intel Xeon).", "phono3py and FourPhonon, phonon Boltzmann transport with three-phonon scattering and randomly sampled four-phonon processes, after a fit of force constants to given forces (78 atoms, 75 three-phonon q-points): 12 min on 16 vCPUs (AMD EPYC).", "Together these used 16 vCPU-hours."]}}